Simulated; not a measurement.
{"step": "AlF* + H* → Al* + HF*", "face": "Ru(0001)", "about": "Part of a network of reactions for the thermal atomic layer deposition of Ru on itself. The slab was cut from the crystal at rev-vdW-DF2's lattice (a = 2.711, c = 4.276 Å), and is 6.4 Å thick, with its lowest 50% of atoms held. In rev-vdW-DF2's tests of this slab with Cl, CO and an adatom, a finer k-mesh than the energies' moved an energy of adsorption by up to 0.01 eV (0.5%), a wider cell (where the site was the same) by 0.01 eV (0.6%), and more held layers by 0.07 eV (3.3%), where the percentages are of those energies' mean size.", "method": "Plane-wave PAW DFT in our DFT code. rev-vdW-DF2 made the structures and vibrations, from starts that learned potentials proposed, and r²SCAN+rVV10, optB88-vdW and RPBE are single points on those structures. optB88-vdW is close kin to rev-vdW-DF2, so their agreement shows little, and RPBE has no dispersion, so it binds large fragments too weakly. A star marks what is adsorbed. Each fragment is alone in its cell on a clean face, where a film that grows is crowded and rough. Energies are electronic, with no zero-point energy unless they say so. The slab is Ru64, with its lowest 32 atoms held, in a cell of 1.02 nm² by 22.5 Å, with a dipole correction. Its k-mesh is 2×2 shifted for structures and 3×3 shifted for energies, which are extrapolated from a Gaussian smearing of 0.2 eV. Each energy had a search for lower electronic states. rev-vdW-DF2's also tested for a magnet, and the other methods have spin only where it found one. Wavenumbers are with the slab held still, so by the reduced mass the stretch of a bond to one of its atoms is too low, by up to about half where that atom is much the lighter. Reactants and products are each at their lowest found, and apart, from runs that aren't among those timed here. Atoms count as bonded within 1.22 times the sum of their covalent radii plus 0.1 Å, and hollows of different stacking aren't told apart.", "search": "The learned potential PET-MAD began 18 scans and 40 guesses with the bonds half made, and refined the lowest, which it also tried at 24 other places. Another learned potential climbed from 32 copies of the lowest tops. DFT tried 2 of the lowest paths, and a lower one may exist. Moves between sites and conformers are taken to be faster than the step. One calculator jumped between all these structures, which is the likely cause of any warning on its trajectory's energy.", "known_errors": ["Against 15 barriers of small molecules on Ru, Rh, Ir and NiAl, derived from measurements (three are those of functionals that match molecular beams, one of them RPBE), the mean absolute error was 0.41 eV (46% of the mean size) in rev-vdW-DF2, 0.50 (55%) in r²SCAN+rVV10, 0.35 (39%) in optB88-vdW and 0.16 (18%) in RPBE. On average rev-vdW-DF2 put the 7 from the gas 0.56 eV (77%) too low, the 5 splittings on the surface 0.29 eV (31%) too low and the 3 recombinations 0.28 eV (22%) too high. In rev-vdW-DF2, 29 differences between them of over 0.2 eV (0.87 on average) were 58% off, and 86% had the right sign. So rev-vdW-DF2 missed our pass mark (0.2 eV and 25%, with differences under 50% off and 85% right in sign). RPBE met it. Trends between faces are barely tested. No measured case had a halogen, a precursor or a large ligand, or was on Mo or a silicide.", "In all 26 whole reactions that were checked against tabulated enthalpies (of metal halides, carbonyls and RuO₄), all four methods put the way from the gaseous precursor to the film too far uphill, by a mean 1.6 to 1.9 eV a molecule (47% to 57% of the mean size). Their spread doesn't show this error, and how it's shared among the steps is unknown.", "A random 162 steps were searched again on PET-MAD alone, about three times as hard and from another seed. In rev-vdW-DF2 its top was over 0.1 eV lower (about 14% of a typical barrier) in 24, and that much higher in 11. Only 10 of the lower ones were converged saddles that lead to the products, and those were at most 0.5 eV lower.", "As a test of the program alone, VASP made r²SCAN+rVV10 single points on the same structures for 1099 steps of smaller fragments without spin. Its barriers differed from our DFT code's by a mean 0.004 eV (0.6% of their mean size), and by at most 0.03."], "outcome": "On the lowest proposed path DFT couldn't converge this step's saddle, so the barrier is only an estimate, which may be too high or too low. The top is no stationary point: DFT relaxed it with its reacting coordinates held where PET-MAD's path was highest, and with springs on any other bond within the adsorbate that was about to part. ", "reaction_energy_eV": {"rev-vdW-DF2": 2.43, "r²SCAN+rVV10": 2.57, "optB88-vdW": 2.44, "RPBE": 2.49, "range": "0.14 eV, 6% of their mean size (0.14 eV without RPBE)", "signs": "agree"}, "in_rev-vdW-DF2": {"apart": {"AlF*": "Al to 3 Ru", "H*": "H to 3 Ru", "Al*": "Al to 3 Ru", "HF*": "no bond to the slab"}, "at_the_top": {"bonds_to_the_slab_Å": {"Al1–Ru(s)": [2.49, 2.49, 2.49]}, "own_bonds_Å": {"F2–H3": 0.95}, "bader_charge_e": 0.97, "bader_charges_e": {"Al1": 1.06, "F2": -0.73, "H3": 0.64}, "work_function_eV": {"clean": 5.3, "with_it": 5.45}, "d_band_centre_of_the_bonded_atoms_when_clean_eV": -1.46, "largest_move_of_a_slab_atom_Å": 0.09, "wavenumbers_cm-1": "185i 40i 19i 81 149 151 234 294 3593", "structure_Å": "Al1 0.00 0.00 1.88; F2 -3.51 -1.96 3.32; H3 -3.53 -2.02 2.37; Ru(s) -1.44 -0.83 0.03; Ru(s) 1.43 -0.83 0.02; Ru(s) 0.00 1.65 0.02"}}, "notes": ["In RPBE the top lies below the reactants or the products, so the barrier is only the rise to the higher of those."], "run_times": ["a search for a fragment's poses with the learned potential PET-MAD (66 atoms): 135 s on 16 vCPUs (Intel Xeon).", "a search for a step's saddles with the learned potential PET-MAD (67 atoms): 3,057 s on 16 vCPUs (Intel Xeon).", "rev-vdW-DF2 search for a saddle and its ends in our DFT code, with the learned potential PET-MAD choosing the steps (67 atoms): 3,422 s on 16 vCPUs (Intel Xeon).", "rev-vdW-DF2 relaxation of a slab in our DFT code (64 atoms): 29 s on 16 vCPUs (AMD EPYC).", "rev-vdW-DF2 single point on a slab in our DFT code, with a search for lower electronic states, 3 runs (64 to 67 atoms): 16 to 544 s each on 16 vCPUs (AMD EPYC, Intel Xeon).", "r²SCAN+rVV10 single point on a slab in our DFT code, with a search for lower electronic states, 2 runs (64 to 67 atoms): 130 to 269 s each on 16 vCPUs (AMD EPYC, Intel Xeon).", "optB88-vdW single point on a slab in our DFT code, with a search for lower electronic states, 2 runs (64 to 67 atoms): 32 to 98 s each on 16 vCPUs (AMD EPYC, Intel Xeon).", "RPBE single point on a slab in our DFT code, with a search for lower electronic states, 2 runs (64 to 67 atoms): 24 to 30 s each on 16 vCPUs (AMD EPYC).", "searches for saddles and their ends with a learned potential, and not DFT (67 atoms): 42 s on one shared H100.", "rev-vdW-DF2 force constants of an adsorbate by finite differences in our DFT code (67 atoms): 568 s on 16 vCPUs (Intel Xeon)."]}